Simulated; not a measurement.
{"formula": "Cu2CdSiTe2S2", "space_group": "C2", "property": "second-order optical susceptibility", "method": {"name": "r²SCAN perturbation theory to third order, for the electrons at low frequency with the ions held", "program": "The DFT code, with our own scripts for the figures over directions", "known_error": "In our tests on CdTe, ZnGeP₂, GaAs and ZnO, whose gaps in r²SCAN are under 1.5 eV, the largest entries were 1.2, 1.2, 1.35 and 3.2 times those measured with infrared light (ZnO's by Zu et al., arXiv:2304.14532), and a smaller entry was far rougher."}, "notes": ["The response has local fields but no excitons, and keeps r²SCAN's own gap, which is about 1.0 eV on its k-mesh, though a mesh can miss the band edges.", "d is half of χ⁽²⁾, in Voigt's notation with x along a, y along b and z normal to both. Symmetry, and Kleinman's at low frequency, gives the entries that aren't listed, and all change sign in the inverted crystal.", "A powder's d is Kurtz and Perry's root mean square over orientations, which ignores phase matching. The largest d is a size, without its sign.", "Copper's filled 3d levels lie too high in r²SCAN, which often makes the gap far too narrow, so the electrons' response may be several times too large.", "The values leave out spin–orbit coupling.", "The remaining notes are on the crystal's structure and ground state.", "r²SCAN puts Cu's and Ag's filled d levels too high, so such a compound's gap is typically 0.6 to 1.1 eV too narrow, and can close."], "structure": {"cell": {"a": 12.281, "b": 5.805, "c": 5.792, "beta": 115.89}, "sites": [["Cu", "4c", 0.25, 0, 0.3014], ["Cd", "2a", 0, 0.4802, 0], ["Si", "2b", 0, 0.0436, 0.5], ["Te", "4c", 0.1387, 0.7884, 0.8628], ["S", "4c", 0.126, 0.2372, 0.4034]], "relaxed_in": "r²SCAN", "starting_structure": "a calculated one from the Open Quantum Materials Database"}, "values": {"powder_d_pm_per_V": 48.5, "largest_d_with_pump_and_harmonic_polarised_alike_pm_per_V": 84.7, "light_polarised_for_that_d": "at θ = 44° from z and φ = 64° from x", "d_pm_per_V": {"d23": -52.5, "d14": -35.7, "d22": -29.3, "d16": 15.0}, "refractive_indices_for_light_polarised": {"at θ = 50° from z and φ = 180° from x": 2.893, "along b": 2.958, "at θ = 40° from z and φ = 0° from x": 3.018}, "miller_ratio_pm_per_V": 0.104}, "ground_state": {"method": "r²SCAN", "program": "dft", "energy_above_hull_meV_per_atom": 58, "magnetic_order": "none"}, "notes_on_the_results": {"notes": ["Miller's ratio is the powder's d over the cube of the mean linear susceptibility. The run bounds its own numerical error at 0.05 pm/V in an entry of d."]}, "run_times": {"this_property": ["r²SCAN DFPT Raman tensors and χ⁽²⁾ with their ground state (8 atoms, 4×4×4 k-mesh, 9×9×9 k-mesh for the density and further k-points of its own for the field's response): 11 min on 16 vCPUs (AMD EPYC)."]}}